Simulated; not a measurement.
{"material": "amorphous Sb₄₉Te₂₉Se₂₂", "nominal_atomic_percent": {"Sb": 49.0, "Se": 22.0, "Te": 29.0}, "how_its_cells_were_made": "A learned potential (a NEP) cooled 6 melts of about 100 atoms (starting temperature 1200 K) at 0.7 to 2.1 K/ps, under 0.3 GPa, and another, PET-MAD, annealed them. VASP, in r²SCAN+rVV10 without spin, then relaxed each glass's atoms and volume at 0 K. The melts were cooled under a load, which was chosen to bring six trial glasses near their measured densities. So fast a quench leaves more disorder than a real glass has, and the composition may really crystallise or unmix.", "cell": "Number 2 of 6. One cell's values scatter about the glass's.", "atoms_in_the_cell": {"Sb": 50, "Se": 22, "Te": 29}, "structure": {"method": "A learned potential's quench, last relaxed in r²SCAN+rVV10 by our DFT code.", "cubic_cell_side_angstrom": 14.893, "positions_angstrom": {"Sb": [[0.11, 11.42, 8.59], [2.17, 0.32, 6.25], [6.25, 0.05, 2.37], [0.67, 9.8, 4.75], [1.87, 7.55, 1.47], [8.8, 11.77, 7.54], [8.42, 12.46, 13.09], [12.37, 6.41, 1.13], [9.0, 9.43, 3.42], [6.96, 4.11, 2.23], [6.32, 5.36, 13.37], [9.37, 2.7, 12.18], [14.05, 2.14, 12.96], [13.4, 7.54, 8.43], [13.49, 4.83, 3.33], [10.43, 8.32, 12.13], [7.37, 13.96, 6.27], [7.02, 1.07, 11.86], [14.8, 12.47, 3.78], [5.53, 9.87, 0.68], [10.71, 14.33, 10.15], [13.07, 8.72, 11.08], [11.27, 13.31, 7.46], [9.1, 9.2, 6.29], [4.52, 12.56, 0.22], [10.41, 12.83, 1.87], [4.75, 9.2, 12.79], [5.72, 3.38, 10.58], [14.31, 8.87, 13.8], [10.23, 6.87, 3.16], [3.0, 8.43, 8.09], [4.1, 14.41, 10.66], [10.99, 1.98, 1.28], [10.76, 4.98, 6.74], [6.48, 7.87, 3.67], [3.96, 2.72, 4.23], [14.75, 11.75, 0.94], [11.02, 2.33, 9.86], [4.46, 11.74, 5.08], [8.95, 3.0, 8.01], [12.79, 4.75, 12.18], [0.89, 13.34, 12.28], [12.41, 1.65, 5.17], [11.53, 9.4, 14.61], [7.36, 8.89, 9.79], [3.01, 4.08, 0.35], [2.01, 4.78, 7.9], [0.26, 0.95, 2.17], [1.7, 6.12, 11.64], [5.29, 2.02, 8.09]], "Se": [[14.36, 6.14, 13.95], [14.53, 8.79, 1.72], [2.48, 12.46, 10.28], [14.75, 5.21, 9.99], [4.04, 6.52, 13.63], [5.01, 13.2, 7.17], [14.72, 14.3, 0.07], [1.18, 5.54, 2.95], [2.73, 1.69, 1.52], [10.86, 3.37, 3.97], [4.57, 4.97, 2.96], [13.73, 2.89, 1.14], [5.44, 3.11, 14.72], [3.58, 6.06, 9.71], [2.26, 10.86, 6.6], [5.28, 10.21, 9.65], [7.06, 8.11, 12.32], [12.0, 14.76, 2.53], [1.19, 9.15, 9.79], [10.28, 0.55, 6.25], [1.47, 6.89, 6.51], [10.96, 6.6, 8.84]], "Te": [[3.0, 0.16, 13.17], [7.21, 12.59, 3.75], [5.55, 12.11, 12.46], [3.15, 9.2, 3.36], [12.41, 7.19, 4.84], [12.09, 11.1, 3.37], [8.03, 5.6, 4.67], [13.09, 3.47, 7.27], [11.43, 12.21, 14.03], [13.21, 11.52, 10.93], [6.24, 9.07, 6.27], [14.54, 14.09, 6.72], [9.45, 10.7, 10.92], [13.0, 10.13, 7.03], [2.62, 1.57, 9.1], [8.23, 10.53, 0.22], [8.33, 0.38, 0.53], [2.24, 11.08, 14.37], [2.06, 3.4, 12.53], [7.88, 14.3, 9.72], [7.08, 1.81, 4.39], [7.93, 4.96, 9.81], [7.53, 6.58, 0.75], [14.32, 0.45, 10.61], [11.27, 0.88, 13.43], [4.76, 4.36, 6.63], [2.78, 13.63, 3.61], [10.72, 4.85, 14.36], [1.19, 2.81, 5.16]]}}, "density": {"method": "The volume that VASP's r²SCAN+rVV10 gave after the learned potential's quench.", "known_error": "It was about 4% under the measured density in 32 chalcogenide glasses and films.", "g_per_cm3": 5.79}, "thermal_conductivity": {"method": "Calculated by the harmonic theory of Allen and Feldman, in r²SCAN+rVV10 without spin, by our plane-wave PAW DFT code. That relaxed the cell's atoms again at its volume, to 0.003 eV/Å, and found its force constants by perturbation theory, at 300 eV and Γ. They were interpolated to 4×4×4 wavevectors, with the long-ranged forces of the Born charges. A mode's diffusivity sums its couplings to the others by the heat flux, and we gave that sum's delta function a Gaussian's standard deviation of 0.29 meV, which is four spacings of the lower half of the modes. The modes have Bose–Einstein statistics, and the structure is frozen at every temperature. Anharmonicity, the long free paths of sound waves, any electrons' heat and a film's interfaces are left out.", "known_error": "It usually reads low, and it failed its check on changes. For about 35 chalcogenide glasses and films at room temperature, it gave a median of about 0.75 of the measured value, and 0.6 to 1.15 for eight in ten. Most bulk selenides read about 0.7, as did Ge₂Sb₂Te₅, the best-measured film, while one laboratory's films and two Te-rich glasses mostly read high. It followed the changes among bulk Ge–Ga–Se glasses, but among like tellurides it did worse than assuming none. Other temperatures are unchecked, and many such glasses soften or crystallise below 600 K.", "at_300_k_w_per_m_k": 0.176, "along_x_y_and_z_at_300_k_w_per_m_k": [0.174, 0.176, 0.178], "by_temperature_w_per_m_k": {"100 K": 0.163, "150 K": 0.171, "200 K": 0.174, "250 K": 0.175, "300 K": 0.176, "400 K": 0.177, "500 K": 0.177, "600 K": 0.178}}, "dielectric_response": {"method": "Perturbation theory in r²SCAN+rVV10 by our DFT code, on one shifted k-point, with the ions' part from the harmonic modes at Γ. One soft mode can dominate that part in a cell.", "known_error": "These weren't checked against measurements, and defect levels in a quenched cell's gap can inflate them. In 99 chalcogenide cells the electronic constant was a median 6% above that of a method in VASP, and the static one 9%. In this cell, the program warned that the k-points may be too few for this response.", "electronic_dielectric_constant": 18.7, "static_dielectric_constant": 52.7, "mean_born_charges_e": {"Sb": 2.69, "Se": -2.97, "Te": -2.38}}, "notes_on_the_results": {"remarks": ["1 of the 6 melts showed Bragg peaks at first, and ended amorphous only when cooled again, faster."]}, "run_times": ["r²SCAN+rVV10 relaxation, perturbation theory with a field and Allen–Feldman sums in our DFT code (101 atoms): 3,322 s on 16 vCPUs (AMD EPYC)."]}